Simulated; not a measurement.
{"formula": "YNiC2", "space_group": "Amm2", "property": "sound speeds, the Debye temperature, and rough estimates of the thermal conductivity", "method": {"name": "Christoffel's equation for sound, starting from the crystal as relaxed in LAK", "program": "VASP 6.6.1", "run_in": "LAK", "by_quantity": ["Debye temperature, longitudinal speed of sound, transverse speed of sound: LAK, from the elastic constants"], "in_general": "The elastic constants, from strained cells in the ground state's own method, give the speeds and the Debye temperature. Cahill's model gives the conductivity of a glass, and Slack's formula a rough one for the crystal, with no scattering calculated and the anharmonicity guessed from Poisson's ratio. In our test on 51 measured crystals, with r²SCAN's elastic constants, Slack's was typically off by a factor of 2.6, either way. The ground state's own program gives the stresses. Our own scripts fit the elastic constants to them, and apply the published formulas."}, "values": {"longitudinal_sound_speed_of_a_polycrystal_in_km/s": 7.09, "shear_sound_speed_of_a_polycrystal_in_km/s": 4.15, "Debye_mean_of_the_sound_speeds_in_km/s": 4.57, "highest_sound_speed_in_any_direction_in_km/s": 8.13, "lowest_sound_speed_in_any_direction_in_km/s": 3.84, "acoustic_impedance_of_a_polycrystal_in_MRayl": 40.5, "Debye_temperature_from_the_elastic_constants_in_K": 586, "least_lattice_thermal_conductivity_at_300_K_by_Cahill's_model_in_W/(m_K)": 1.28, "lattice_thermal_conductivity_at_300_K_by_Slack's_formula_in_W/(m_K)": null}, "structure": {"cell": {"a": 3.646, "b": 4.518, "c": 6.067}, "sites": [["Y", "2a", 0, 0, 0], ["Ni", "2b", 0.5, 0, 0.3916], ["C", "4e", 0.5, 0.1516, 0.6992]], "relaxed_in": "LAK", "starting_structure": "a calculated one from the Materials Project"}, "notes_on_the_results": {"notes": ["Sound, from the elastic constants by VASP's LAK: in a polycrystal 7.09 km/s lengthwise and 4.15 in shear, from a bulk modulus of 156 GPa, a shear modulus of 98.2 GPa and a density of 5.70 g/cm³. Its acoustic impedance is 40.5 MRayl.", "The three waves' speeds in km/s are 6.11, 3.88 and 3.84 along a; 8.02, 4.71 and 3.84 along b; 7.50, 4.71 and 3.88 along c. Over all directions they range from 3.84 to 8.13.", "Debye temperature: 586 K, from a mean speed of 4.57 km/s, which is over the single crystal's directions and weights the slowest waves most.", "Cahill's model gives 1.28 W/(m K) at 300 K for the conductivity that its lattice would have as a glass, which is roughly the least that it could have.", "In LAK it is a metal, whose electrons carry and scatter heat, so Slack's estimate is left out."]}, "run_times": {"this_calculation": ["The learned potential PET-OMat, finite-difference Hessian to precondition DFT's relaxation, 6 runs (4 atoms): 9 to 10 s each on 4 vCPUs (Intel Xeon), summing to 57 s.", "VASP, LAK relaxation in a fixed cell for the elastic constants, 6 runs (4 atoms, 20×20×20 k-mesh): from 36 min to 71 min (both of those: 4 steps) on 32 vCPUs, summing to 5.0 h.", "Together these used 160 vCPU-hours."]}}